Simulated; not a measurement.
{"formula": "C14H12N2O", "space_group": "P-1", "property": "Bader charges", "method": {"name": "r²SCAN+rVV10, with Bader's analysis of the density", "program": "our DFT code", "known_error": "In our tests on over 100 crystals, our DFT code's and VASP's mean charges of an element differed by 0.01 e in the median, and by about 0.3 e at most, in perchlorates, where our DFT code's match a calculation with all the electrons."}, "notes": ["Sites are numbered by element in the order of the structure's list, and are given only where an element's atoms differ by 0.05 e or more.", "A Bader charge is not an oxidation state: in a salt it's usually smaller, and in an alloy it also counts how the atoms share the space.", "Our own script averages the atoms' charges, and gives any maximum of the density on a bond between two like atoms of a non-metal or metalloid to those atoms.", "The remaining notes are on the crystal's structure and ground state.", "In a crystal of molecules, the gap in r²SCAN+rVV10 was typically 35 to 45% narrower than by G₀W₀ in our tests."], "values": {"mean_charges_e": {"C": 0.21, "H": 0.06, "O": -1.14, "N": -1.27}, "charges_of_unlike_sites_e": {"C1": -0.04, "C2": -0.07, "C3": 0.66, "C4": 0.45, "C5": -0.08, "C6": 0.51, "C7": -0.05, "C8": 0.44, "C9": 1.17, "C10": 0.03, "C11": -0.04, "C12": 0.01, "C13": -0.01, "C14": -0.02}, "mean_basin_volumes_Å3": {"C": 9.5, "H": 6.5, "O": 14.7, "N": 16.0}}, "structure": {"cell": {"a": 6.824, "b": 9.072, "c": 9.229, "alpha": 84.3, "beta": 78.04, "gamma": 69.56}, "sites": [["C", "2i", -0.0225, 0.3308, 0.141], ["C", "2i", 0.0105, 0.1701, 0.0906], ["C", "2i", 0.1111, 0.6277, 0.7033], ["C", "2i", 0.184, 0.4686, 0.6632], ["C", "2i", 0.1997, 0.2098, 0.1056], ["C", "2i", 0.1981, 0.7002, 0.4553], ["C", "2i", 0.2074, 0.8225, 0.3495], ["C", "2i", 0.2622, 0.4304, 0.5169], ["C", "2i", 0.2757, 0.2208, 0.6537], ["C", "2i", 0.2752, 0.5425, 0.4031], ["C", "2i", 0.2883, 0.7901, 0.2024], ["C", "2i", 0.3342, 0.0496, 0.6811], ["C", "2i", 0.3542, 0.5124, 0.2516], ["C", "2i", 0.3604, 0.6352, 0.1529], ["H", "2i", 0.0151, 0.8352, 0.0203], ["H", "2i", 0.0621, 0.5724, 0.9384], ["H", "2i", 0.0399, 0.908, 0.8258], ["H", "2i", 0.1477, 0.9426, 0.3873], ["H", "2i", 0.2474, -0.0016, 0.6254], ["H", "2i", 0.2736, 0.1602, 0.2007], ["H", "2i", 0.2998, 0.0261, 0.7999], ["H", "2i", 0.3013, 0.232, 0.0053], ["H", "2i", 0.2962, 0.8854, 0.1232], ["H", "2i", 0.4095, 0.3922, 0.2154], ["H", "2i", 0.4197, 0.6142, 0.0359], ["H", "2i", 0.5037, 0.9919, 0.6397], ["O", "2i", 0.3211, 0.2717, 0.5083], ["N", "2i", 0.1191, 0.7388, 0.6003], ["N", "2i", 0.1942, 0.332, 0.7482]], "relaxed_in": "r²SCAN+rVV10", "starting_structure": "a measured one from the Crystallography Open Database"}, "ground_state": {"method": "r²SCAN+rVV10", "program": "our DFT code", "energy_above_hull_meV_per_atom": 208, "magnetic_order": "none"}, "notes_on_the_results": {"notes": ["The remaining notes are on the crystal's structure and ground state.", "Its volume ends 9% smaller than in the measured structure from which it began. The calculation leaves out thermal and zero-point expansion."]}, "run_times": {"this_property": ["Our DFT code, r²SCAN+rVV10 single point with Bader charges (58 atoms, 90 k-points): 39 s on 16 vCPUs (Intel Xeon)."]}}